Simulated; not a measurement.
{"formula": "Li2PuO4", "space_group": "Pnma", "property": "electric field gradients and quadrupole couplings", "method": {"name": "r²SCAN+U (U = 1 eV on Pu)", "program": "dft", "known_error": "In our tests on 74 crystals, none a known magnet or with a U, 83 quadrupole couplings lay typically 10% from the measured ones, but small ones can be far off, and in four salts with nearly degenerate d orbitals Fe's Mössbauer splittings were mostly 1.6 to 3 times too large."}, "notes": ["The gradients are for atoms at rest. Vzz is the tensor's principal value of largest size. A coupling is the size of eQVzz/h, for the isotope's tabulated quadrupole moment Q (Stone, IAEA, INDC(NDS)-0833, 2021). A site's number counts its element's sites in the structure's order.", "Spin–orbit coupling is left out, which can move the gradients at and beside Pu. In our tests it moved some heavy elements' by next to nothing, and Bi's in Bi₂Se₃ by over half.", "The remaining notes are on the crystal's structure and ground state.", "r²SCAN+U can choose the wrong magnetic order, or give one to a crystal that really has none."], "caution": "The crystal's structure or ground state is in some doubt; see the notes after the results.", "values": {"sites": {"Li1": {"Vzz_1e21_V_per_m2": 0.14, "asymmetry": 0.69, "Vzz_axis": "at 81° to its shortest bond (to O)", "isotope": "7Li", "quadrupole_coupling_size_MHz": 0.135, "highest_NQR_line_MHz": 0.073}, "Li2": {"Vzz_1e21_V_per_m2": 0.061, "asymmetry": 0.17, "Vzz_axis": "at 85° to its shortest bond (to O)", "isotope": "7Li", "quadrupole_coupling_size_MHz": 0.059, "highest_NQR_line_MHz": 0.03}, "Pu": {"Vzz_1e21_V_per_m2": null}, "O1": {"Vzz_1e21_V_per_m2": 5.0, "asymmetry": 0.11, "isotope": "17O", "quadrupole_coupling_size_MHz": 3.09, "highest_NQR_line_MHz": 0.926}, "O2": {"Vzz_1e21_V_per_m2": 5.39, "asymmetry": 0.08, "isotope": "17O", "quadrupole_coupling_size_MHz": 3.34, "highest_NQR_line_MHz": 1.0}, "O3": {"Vzz_1e21_V_per_m2": 3.19, "asymmetry": 0.46, "isotope": "17O", "quadrupole_coupling_size_MHz": 1.97, "highest_NQR_line_MHz": 0.569}}}, "structure": {"cell": {"a": 10.319, "b": 6.031, "c": 5.118}, "sites": [["Li", "4a", 0, 0, 0], ["Li", "4c", 0.0781, 0.25, 0.4529], ["Pu", "4c", 0.2606, 0.25, 0.0059], ["O", "4c", 0.1039, 0.25, 0.8182], ["O", "4c", 0.4093, 0.25, 0.2118], ["O", "8d", 0.1614, 0.0125, 0.2577]], "relaxed_in": "r²SCAN+U (U = 1 eV on Pu)", "starting_structure": "a guess, made by putting other elements into another crystal's structure, and relaxing or resizing it with learned potentials"}, "ground_state": {"method": "r²SCAN+U", "program": "dft", "energy_above_hull_meV_per_atom": 14, "magnetic_order": "ferromagnetic", "kind_of_order_is_decided_in_this_method": false}, "notes_on_the_results": {"notes": ["In 10²¹ V/m², Vzz comes out as +74.9 (asymmetry 0.10) at Pu. That isn't given as a value, since the f shell may be partly filled, and this calculation can't be relied on for which of its orbitals are filled.", "The gradients are those of the magnetic state, whose order, uneven filling of the orbitals or slight distortion can give a site a gradient or an asymmetry that the structure's symmetry forbids. Where it makes a site's atoms differ, the largest is given. Vzz runs from +3.03 to +3.19 at O3. An NQR line leaves out the hyperfine field of that order, which would split it.", "The remaining notes are on the crystal's structure and ground state.", "The ground state's moments on plutonium are the spins alone, without the orbital moments that spin–orbit coupling brings. The real moments on plutonium, and their order, may be quite different, or they may vanish.", "The magnetic order is undecided, since the lowest states are too close to rank with confidence.", "An order of the f orbitals shifts atoms by up to 0.06 Å, which is averaged out in the structure that is given.", "The electrons with a U may settle in several states, and this is the lowest that a search found in this cell."]}, "run_times": {"this_property": ["r²SCAN+U single point with electric field gradients (28 atoms, 120 k-points, spin-polarised): 2.1 min on 16 vCPUs (Intel Xeon)."]}}